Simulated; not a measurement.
{"material": "amorphous Nb₀.₈La₀.₂O₂.₃ on GaN", "family": "amorphous insulators on GaN and silicon carbide", "design": {"channel": "GaN", "host": "Nb", "guest": "La", "share": 0.2, "nitrogen": 0}, "what": "one periodic stack of amorphous Nb₀.₈La₀.₂O₂.₃ and GaN(0001), with two interfaces", "formula": "Ga120La6Nb24H18N120O78", "method": "Quenched from the melt with the learned potential PET-MAD, and partly relaxed in r²SCAN with the channel's inner planes held. The barriers use this stack's line-up, HSE06 edges for the channel, and dielectric-dependent PBE0 edges for the vibrating glass. The channel is two mirrored halves, whose backs are capped with hydrogen and face each other across a gap.", "check_against_measurements": {"summary": "Barriers for holes were compared with 18 photoemission values from three groups, mostly of simple oxides on GaN. A change of insulator within one group's values was 0.63 eV off, against 1.03 eV for predicting no change, but among the metal oxides alone it was hardly better than predicting no change. Barriers for electrons failed the same check (1.6 eV off, no better than no change), and oxynitrides, the interface's own dipole and the other properties are unchecked.", "properties": {"barrier for holes": {"bar": "missed, with an error in a change of 0.63 eV, where 0.5 was allowed and predicting no change gives 1.03", "least_change_taken_as_resolved": "0.65 eV"}}, "failed": {"barrier for electrons": "an error in a change of 1.63 eV, against a bar of 0.50 and 1.60 for predicting no change"}}, "known_limit": "Against 12 measured cases on GaN and SiC, ten of this method's conduction edges were within about 0.8 eV, as often high as low. MgO's was about 3 eV too low, and that of an oxide of Al and Ti 1.5 eV too high. So a change in the barrier for electrons between insulators was no better than predicting none.", "caveats": ["By our own rule, a cell is partly crystallised if its cations' strongest Bragg peak is over half a perfect crystal's. Glassy ones have 0.15 to 0.4 of it, and some lie between.", "The hybrid's gaps of these glasses can miss those of real films by about 2 eV either way. Silica's is 9.9 eV against a measured 8.9 (Afanas'ev and Stesmans, 2000), and MgO's barriers on GaN are 2.3 eV for holes and 0.1 for electrons, against a measured 1.2 and 2.8 (Supardan and colleagues, 2019)."], "quench_ps": 13.8, "partly_crystallised": false, "strongest_bragg_peak_of_the_cations": 0.253, "barriers_ev": {"electrons": 1.569, "holes": 0.538}, "r2scan_gap_at_one_k_point_ev": 2.205, "largest_force_left_ev_angstrom": 0.267, "structure_from_learned_potential": {"lattice_angstrom": [[9.567, 5.524, 0.0], [-9.567, 5.524, 0.0], [0.0, 0.0, 47.581]], "sites_fractional": [["Ga", 0.9963, 0.5031, 0.5882], ["Ga", 0.1662, 0.8342, 0.5905], ["Ga", 0.0012, 0.0026, 0.5919], ["Ga", 0.1661, 0.3373, 0.5894], ["Ga", 0.3371, 0.6733, 0.5871], ["Ga", 0.3337, 0.1684, 0.5892], ["Ga", 0.4964, 0.5005, 0.5877], ["Ga", 0.6658, 0.8368, 0.5891], ["Ga", 0.5018, 0.0047, 0.5882], ["Ga", 0.6654, 0.3332, 0.5907], ["Ga", 0.8275, 0.6696, 0.5914], ["Ga", 0.8352, 0.1696, 0.5879], ["N", 0.166, 0.6691, 0.576], ["N", 0.3325, 0.0004, 0.576], ["N", 0.166, 0.1704, 0.5769], ["N", 0.3317, 0.5028, 0.5753], ["N", 0.5017, 0.8381, 0.5751], ["N", 0.5004, 0.3346, 0.5766], ["N", 0.6643, 0.6688, 0.5758], ["N", 0.8357, 0.0014, 0.5769], ["N", 0.6686, 0.1708, 0.5753], ["N", 0.8294, 0.5036, 0.5773], ["N", 0.997, 0.8332, 0.5776], ["N", 0.0004, 0.3379, 0.5757], ["Ga", 0.1664, 0.6675, 0.5348], ["Ga", 0.333, 0.9996, 0.535], ["Ga", 0.1662, 0.1668, 0.5355], ["Ga", 0.3329, 0.5, 0.5345], ["Ga", 0.5007, 0.8342, 0.5344], ["Ga", 0.5003, 0.333, 0.5351], ["Ga", 0.667, 0.6672, 0.535], ["Ga", 0.8342, 0.9999, 0.5353], ["Ga", 0.6669, 0.1675, 0.5347], ["Ga", 0.8322, 0.5006, 0.5355], ["Ga", 0.9994, 0.8332, 0.536], ["Ga", 0.0004, 0.3341, 0.5347], ["N", 0.0, 0.5, 0.5216], ["N", 0.1667, 0.8333, 0.5216], ["N", 0.0, 0.0, 0.5216], ["N", 0.1667, 0.3333, 0.5216], ["N", 0.3333, 0.6667, 0.5216], ["N", 0.3333, 0.1667, 0.5216], ["N", 0.5, 0.5, 0.5216], ["N", 0.6667, 0.8333, 0.5216], ["N", 0.5, 0.0, 0.5216], ["N", 0.6667, 0.3333, 0.5216], ["N", 0.8333, 0.6667, 0.5216], ["N", 0.8333, 0.1667, 0.5216], ["Ga", 0.0, 0.5, 0.4805], ["Ga", 0.1667, 0.8333, 0.4805], ["Ga", 0.0, 0.0, 0.4805], ["Ga", 0.1667, 0.3333, 0.4805], ["Ga", 0.3333, 0.6667, 0.4805], ["Ga", 0.3333, 0.1667, 0.4805], ["Ga", 0.5, 0.5, 0.4805], ["Ga", 0.6667, 0.8333, 0.4805], ["Ga", 0.5, 0.0, 0.4805], ["Ga", 0.6667, 0.3333, 0.4805], ["Ga", 0.8333, 0.6667, 0.4805], ["Ga", 0.8333, 0.1667, 0.4805], ["N", 0.1667, 0.6667, 0.4671], ["N", 0.3333, 1.0, 0.4671], ["N", 0.1667, 0.1667, 0.4671], ["N", 0.3333, 0.5, 0.4671], ["N", 0.5, 0.8333, 0.4671], ["N", 0.5, 0.3333, 0.4671], ["N", 0.6667, 0.6667, 0.4671], ["N", 0.8333, 1.0, 0.4671], ["N", 0.6667, 0.1667, 0.4671], ["N", 0.8333, 0.5, 0.4671], ["N", 0.0, 0.8333, 0.4671], ["N", 1.0, 0.3333, 0.4671], ["Ga", 0.1667, 0.6667, 0.4259], ["Ga", 0.3333, 1.0, 0.4259], ["Ga", 0.1667, 0.1667, 0.4259], ["Ga", 0.3333, 0.5, 0.4259], ["Ga", 0.5, 0.8333, 0.4259], ["Ga", 0.5, 0.3333, 0.4259], ["Ga", 0.6667, 0.6667, 0.4259], ["Ga", 0.8333, 1.0, 0.4259], ["Ga", 0.6667, 0.1667, 0.4259], ["Ga", 0.8333, 0.5, 0.4259], ["Ga", 0.0, 0.8333, 0.4259], ["Ga", 1.0, 0.3333, 0.4259], ["N", 0.0, 0.5, 0.4125], ["N", 0.1667, 0.8333, 0.4125], ["N", 0.0, 0.0, 0.4125], ["N", 0.1667, 0.3333, 0.4125], ["N", 0.3333, 0.6667, 0.4125], ["N", 0.3333, 0.1667, 0.4125], ["N", 0.5, 0.5, 0.4125], ["N", 0.6667, 0.8333, 0.4125], ["N", 0.5, 0.0, 0.4125], ["N", 0.6667, 0.3333, 0.4125], ["N", 0.8333, 0.6667, 0.4125], ["N", 0.8333, 0.1667, 0.4125], ["Ga", 0.0, 0.5, 0.3713], ["Ga", 0.1667, 0.8333, 0.3713], ["Ga", 0.0, 0.0, 0.3713], ["Ga", 0.1667, 0.3333, 0.3713], ["Ga", 0.3333, 0.6667, 0.3713], ["Ga", 0.3333, 0.1667, 0.3713], ["Ga", 0.5, 0.5, 0.3713], ["Ga", 0.6667, 0.8333, 0.3713], ["Ga", 0.5, 0.0, 0.3713], ["Ga", 0.6667, 0.3333, 0.3713], ["Ga", 0.8333, 0.6667, 0.3713], ["Ga", 0.8333, 0.1667, 0.3713], ["N", 0.1667, 0.6667, 0.3579], ["N", 0.3333, 1.0, 0.3579], ["N", 0.1667, 0.1667, 0.3579], ["N", 0.3333, 0.5, 0.3579], ["N", 0.5, 0.8333, 0.3579], ["N", 0.5, 0.3333, 0.3579], ["N", 0.6667, 0.6667, 0.3579], ["N", 0.8333, 1.0, 0.3579], ["N", 0.6667, 0.1667, 0.3579], ["N", 0.8333, 0.5, 0.3579], ["N", 0.0, 0.8333, 0.3579], ["N", 1.0, 0.3333, 0.3579], ["H", 0.3333, 1.0, 0.3365], ["H", 0.1667, 0.1667, 0.3365], ["H", 0.3333, 0.5, 0.3365], ["H", 0.5, 0.8333, 0.3365], ["H", 0.6667, 0.6667, 0.3365], ["H", 0.6667, 0.1667, 0.3365], ["H", 0.8333, 0.5, 0.3365], ["H", 0.0, 0.8333, 0.3365], ["H", 1.0, 0.3333, 0.3365], ["Ga", 0.0008, 0.505, 0.9995], ["Ga", 0.1704, 0.8342, 0.0015], ["Ga", 0.0011, 0.0046, 0.9981], ["Ga", 0.164, 0.3336, 0.9996], ["Ga", 0.3305, 0.6651, 0.0007], ["Ga", 0.3338, 0.1636, 0.0003], ["Ga", 0.496, 0.4994, 0.9991], ["Ga", 0.6643, 0.8313, 0.002], ["Ga", 0.498, 0.9965, 0.0004], ["Ga", 0.6716, 0.3324, 0.0], ["Ga", 0.8302, 0.6645, 0.0012], ["Ga", 0.8301, 0.1651, 0.0032], ["N", 0.1659, 0.666, 0.0144], ["N", 0.3348, 0.0002, 0.0147], ["N", 0.1681, 0.1684, 0.0127], ["N", 0.3306, 0.4982, 0.0137], ["N", 0.4966, 0.8309, 0.0142], ["N", 0.5022, 0.3342, 0.0115], ["N", 0.6627, 0.6632, 0.0136], ["N", 0.834, 0.9978, 0.0137], ["N", 0.6614, 0.1634, 0.0144], ["N", 0.8341, 0.5, 0.0143], ["N", 0.0001, 0.8358, 0.0116], ["N", 0.9989, 0.3362, 0.013], ["Ga", 0.1666, 0.6662, 0.055], ["Ga", 0.3341, 0.0002, 0.0551], ["Ga", 0.1669, 0.1669, 0.0541], ["Ga", 0.3331, 0.4998, 0.0545], ["Ga", 0.4991, 0.8331, 0.0549], ["Ga", 0.5006, 0.3337, 0.0538], ["Ga", 0.6656, 0.6656, 0.0547], ["Ga", 0.834, 0.9993, 0.0548], ["Ga", 0.6652, 0.1662, 0.0551], ["Ga", 0.8338, 0.4997, 0.0548], ["Ga", 0.0002, 0.8343, 0.054], ["Ga", 0.0007, 0.3348, 0.0545], ["N", 0.0, 0.5, 0.068], ["N", 0.1667, 0.8333, 0.068], ["N", 0.0, 0.0, 0.068], ["N", 0.1667, 0.3333, 0.068], ["N", 0.3333, 0.6667, 0.068], ["N", 0.3333, 0.1667, 0.068], ["N", 0.5, 0.5, 0.068], ["N", 0.6667, 0.8333, 0.068], ["N", 0.5, 0.0, 0.068], ["N", 0.6667, 0.3333, 0.068], ["N", 0.8333, 0.6667, 0.068], ["N", 0.8333, 0.1667, 0.068], ["Ga", 0.0, 0.5, 0.1092], ["Ga", 0.1667, 0.8333, 0.1092], ["Ga", 0.0, 0.0, 0.1092], ["Ga", 0.1667, 0.3333, 0.1092], ["Ga", 0.3333, 0.6667, 0.1092], ["Ga", 0.3333, 0.1667, 0.1092], ["Ga", 0.5, 0.5, 0.1092], ["Ga", 0.6667, 0.8333, 0.1092], ["Ga", 0.5, 0.0, 0.1092], ["Ga", 0.6667, 0.3333, 0.1092], ["Ga", 0.8333, 0.6667, 0.1092], ["Ga", 0.8333, 0.1667, 0.1092], ["N", 0.1667, 0.6667, 0.1226], ["N", 0.3333, 1.0, 0.1226], ["N", 0.1667, 0.1667, 0.1226], ["N", 0.3333, 0.5, 0.1226], ["N", 0.5, 0.8333, 0.1226], ["N", 0.5, 0.3333, 0.1226], ["N", 0.6667, 0.6667, 0.1226], ["N", 0.8333, 1.0, 0.1226], ["N", 0.6667, 0.1667, 0.1226], ["N", 0.8333, 0.5, 0.1226], ["N", 0.0, 0.8333, 0.1226], ["N", 1.0, 0.3333, 0.1226], ["Ga", 0.1667, 0.6667, 0.1638], ["Ga", 0.3333, 1.0, 0.1638], ["Ga", 0.1667, 0.1667, 0.1638], ["Ga", 0.3333, 0.5, 0.1638], ["Ga", 0.5, 0.8333, 0.1638], ["Ga", 0.5, 0.3333, 0.1638], ["Ga", 0.6667, 0.6667, 0.1638], ["Ga", 0.8333, 1.0, 0.1638], ["Ga", 0.6667, 0.1667, 0.1638], ["Ga", 0.8333, 0.5, 0.1638], ["Ga", 0.0, 0.8333, 0.1638], ["Ga", 1.0, 0.3333, 0.1638], ["N", 0.0, 0.5, 0.1772], ["N", 0.1667, 0.8333, 0.1772], ["N", 0.0, 0.0, 0.1772], ["N", 0.1667, 0.3333, 0.1772], ["N", 0.3333, 0.6667, 0.1772], ["N", 0.3333, 0.1667, 0.1772], ["N", 0.5, 0.5, 0.1772], ["N", 0.6667, 0.8333, 0.1772], ["N", 0.5, 0.0, 0.1772], ["N", 0.6667, 0.3333, 0.1772], ["N", 0.8333, 0.6667, 0.1772], ["N", 0.8333, 0.1667, 0.1772], ["Ga", 0.0, 0.5, 0.2183], ["Ga", 0.1667, 0.8333, 0.2183], ["Ga", 0.0, 0.0, 0.2183], ["Ga", 0.1667, 0.3333, 0.2183], ["Ga", 0.3333, 0.6667, 0.2183], ["Ga", 0.3333, 0.1667, 0.2183], ["Ga", 0.5, 0.5, 0.2183], ["Ga", 0.6667, 0.8333, 0.2183], ["Ga", 0.5, 0.0, 0.2183], ["Ga", 0.6667, 0.3333, 0.2183], ["Ga", 0.8333, 0.6667, 0.2183], ["Ga", 0.8333, 0.1667, 0.2183], ["N", 0.1667, 0.6667, 0.2318], ["N", 0.3333, 1.0, 0.2318], ["N", 0.1667, 0.1667, 0.2318], ["N", 0.3333, 0.5, 0.2318], ["N", 0.5, 0.8333, 0.2318], ["N", 0.5, 0.3333, 0.2318], ["N", 0.6667, 0.6667, 0.2318], ["N", 0.8333, 1.0, 0.2318], ["N", 0.6667, 0.1667, 0.2318], ["N", 0.8333, 0.5, 0.2318], ["N", 0.0, 0.8333, 0.2318], ["N", 1.0, 0.3333, 0.2318], ["H", 0.3333, 1.0, 0.2532], ["H", 0.1667, 0.1667, 0.2532], ["H", 0.3333, 0.5, 0.2532], ["H", 0.5, 0.8333, 0.2532], ["H", 0.6667, 0.6667, 0.2532], ["H", 0.6667, 0.1667, 0.2532], ["H", 0.8333, 0.5, 0.2532], ["H", 0.0, 0.8333, 0.2532], ["H", 1.0, 0.3333, 0.2532], ["O", 0.1568, 0.3421, 0.9602], ["O", 0.649, 0.4617, 0.9171], ["Nb", 0.4015, 0.5507, 0.8207], ["O", 0.9774, 0.0463, 0.788], ["O", 0.7588, 0.0487, 0.8446], ["O", 0.493, 0.9773, 0.9607], ["O", 0.3313, 0.1232, 0.9624], ["O", 0.4913, 0.8407, 0.8652], ["Nb", 0.8158, 0.5081, 0.9379], ["O", 0.5454, 0.3301, 0.7168], ["O", 0.2246, 0.0423, 0.6837], ["O", 0.1731, 0.8851, 0.9165], ["O", 0.9622, 0.7426, 0.7737], ["Nb", 0.1822, 0.0053, 0.6468], ["O", 0.692, 0.3673, 0.8095], ["O", 0.6438, 0.5648, 0.6803], ["O", 0.82, 0.3223, 0.6766], ["O", 0.2579, 0.2427, 0.7496], ["O", 0.9245, 0.3765, 0.8413], ["O", 0.346, 0.1474, 0.9061], ["O", 0.0106, 0.5544, 0.9608], ["O", 0.9587, 0.5263, 0.7319], ["O", 0.8012, 0.626, 0.9634], ["Nb", 0.7221, 0.1955, 0.6498], ["Nb", 0.05, 0.9282, 0.7888], ["O", 0.8482, 0.184, 0.6268], ["O", 0.4193, 0.5323, 0.7195], ["O", 0.9923, 0.7406, 0.6924], ["O", 0.2133, 0.8381, 0.9638], ["O", 0.4655, 0.4329, 0.8226], ["Nb", 0.536, 0.2989, 0.896], ["O", 0.4604, 0.6659, 0.9148], ["O", 0.3601, 0.844, 0.6764], ["Nb", 0.5309, 0.8426, 0.9366], ["O", 0.9617, 0.3634, 0.7813], ["O", 0.336, 0.6883, 0.627], ["O", 0.6817, 0.0152, 0.7901], ["O", 0.1691, 0.8445, 0.6295], ["O", 0.7854, 0.6613, 0.6305], ["La", 0.8596, 0.5517, 0.6695], ["O", 0.6467, 0.0266, 0.6736], ["O", 0.4337, 0.3673, 0.8776], ["O", 0.6425, 0.8202, 0.6279], ["O", 0.314, 0.6495, 0.9612], ["Nb", 0.9652, 0.375, 0.7441], ["O", 0.524, 0.8968, 0.7361], ["Nb", 0.6339, 0.0572, 0.7552], ["O", 0.4923, 0.0264, 0.8253], ["Nb", 0.3255, 0.6987, 0.8801], ["O", 0.5348, 0.7394, 0.8161], ["O", 0.6306, 0.2841, 0.8654], ["O", 0.8571, 0.6024, 0.8547], ["O", 0.6753, 0.3167, 0.6294], ["O", 0.7809, 0.6196, 0.7295], ["O", 0.1588, 0.5345, 0.6797], ["La", 0.3027, 0.0649, 0.7313], ["O", 0.0143, 0.0469, 0.9596], ["O", 0.7203, 0.3366, 0.9621], ["O", 0.2822, 0.1125, 0.8497], ["O", 0.0343, 0.8886, 0.8267], ["Nb", 0.5905, 0.9374, 0.8294], ["O", 0.6639, 0.9908, 0.917], ["O", 0.5532, 0.1541, 0.9209], ["O", 0.8267, 0.3576, 0.9146], ["O", 0.5153, 0.7158, 0.6726], ["O", 0.1578, 0.4357, 0.7363], ["Nb", 0.3477, 0.0158, 0.9344], ["O", 0.1695, 0.3753, 0.6279], ["Nb", 0.0045, 0.7501, 0.7329], ["O", 0.0278, 0.0083, 0.6305], ["O", 0.3165, 0.5591, 0.8552], ["Nb", 0.1476, 0.698, 0.9339], ["La", 0.319, 0.6959, 0.7148], ["O", 0.4467, 0.4875, 0.9605], ["Nb", 0.2373, 0.2148, 0.8723], ["O", 0.9713, 0.6436, 0.915], ["La", 0.9531, 0.2035, 0.8169], ["Nb", 0.7895, 0.4215, 0.8421], ["Nb", 0.5935, 0.5058, 0.7237], ["Nb", 0.5054, 0.8702, 0.6551], ["O", 0.9216, 0.1906, 0.9177], ["O", 0.1937, 0.5732, 0.913], ["O", 0.2833, 0.4887, 0.7889], ["Nb", 0.1721, 0.531, 0.6426], ["O", 0.1474, 0.2669, 0.8475], ["O", 0.2451, 0.0321, 0.7831], ["O", 0.5121, 0.4776, 0.7619], ["O", 0.2389, 0.3405, 0.9122], ["O", 0.0809, 0.08, 0.897], ["La", 0.0368, 0.8151, 0.8701], ["Nb", 0.3209, 0.4238, 0.7528], ["O", 0.1991, 0.7382, 0.8664], ["O", 0.8018, 0.1935, 0.7359], ["Nb", 0.0651, 0.1746, 0.93], ["O", 0.8071, 0.1529, 0.9655], ["O", 0.5315, 0.0124, 0.6266], ["Nb", 0.7437, 0.1862, 0.9327], ["O", 0.0595, 0.9374, 0.7376], ["O", 0.5188, 0.1284, 0.7622], ["O", 0.3588, 0.8345, 0.9182], ["O", 0.0096, 0.5243, 0.6281], ["La", 0.4493, 0.199, 0.8086], ["O", 0.4844, 0.5071, 0.6269], ["Nb", 0.3212, 0.5002, 0.9372], ["O", 0.6318, 0.8157, 0.964], ["O", 0.1983, 0.7996, 0.7338], ["O", 0.328, 0.1511, 0.6276], ["Nb", 0.6153, 0.6475, 0.6482]]}, "structure_after_r2scan": {"lattice_angstrom": [[9.567, 5.524, 0.0], [-9.567, 5.524, 0.0], [0.0, 0.0, 47.581]], "sites_fractional": [["Ga", 0.9958, 0.5011, 0.5888], ["Ga", 0.165, 0.8324, 0.5899], ["Ga", 0.9997, 1.0, 0.5916], ["Ga", 0.165, 0.3346, 0.5892], ["Ga", 0.3353, 0.671, 0.5875], ["Ga", 0.333, 0.1668, 0.5896], ["Ga", 0.4963, 0.4989, 0.5891], ["Ga", 0.6645, 0.8343, 0.5898], ["Ga", 0.4996, 0.0014, 0.5887], ["Ga", 0.665, 0.3299, 0.5915], ["Ga", 0.8264, 0.6671, 0.5919], ["Ga", 0.8339, 0.1658, 0.5876], ["N", 0.1648, 0.6669, 0.5758], ["N", 0.332, 0.9995, 0.5759], ["N", 0.1653, 0.1681, 0.5767], ["N", 0.332, 0.5012, 0.5757], ["N", 0.5007, 0.8356, 0.5753], ["N", 0.5006, 0.3334, 0.5771], ["N", 0.6631, 0.6667, 0.5762], ["N", 0.8339, 0.9977, 0.5766], ["N", 0.6668, 0.1676, 0.5755], ["N", 0.8287, 0.501, 0.5775], ["N", 0.9955, 0.8306, 0.5773], ["N", 0.999, 0.3357, 0.5756], ["Ga", 0.1663, 0.6671, 0.5349], ["Ga", 0.3331, 0.9998, 0.5352], ["Ga", 0.1662, 0.1666, 0.5355], ["Ga", 0.3333, 0.5, 0.5349], ["Ga", 0.5007, 0.834, 0.5347], ["Ga", 0.5005, 0.3332, 0.5356], ["Ga", 0.6667, 0.6669, 0.5354], ["Ga", 0.8338, 0.9991, 0.5354], ["Ga", 0.6665, 0.1671, 0.535], ["Ga", 0.8321, 0.5004, 0.5359], ["Ga", 0.9988, 0.8327, 0.536], ["Ga", 0.0002, 0.334, 0.5349], ["N", 0.0, 0.5, 0.5216], ["N", 0.1667, 0.8333, 0.5216], ["N", 0.0, 0.0, 0.5216], ["N", 0.1667, 0.3333, 0.5216], ["N", 0.3333, 0.6667, 0.5216], ["N", 0.3333, 0.1667, 0.5216], ["N", 0.5, 0.5, 0.5216], ["N", 0.6667, 0.8333, 0.5216], ["N", 0.5, 0.0, 0.5216], ["N", 0.6667, 0.3333, 0.5216], ["N", 0.8333, 0.6667, 0.5216], ["N", 0.8333, 0.1667, 0.5216], ["Ga", 0.0, 0.5, 0.4805], ["Ga", 0.1667, 0.8333, 0.4805], ["Ga", 0.0, 0.0, 0.4805], ["Ga", 0.1667, 0.3333, 0.4805], ["Ga", 0.3333, 0.6667, 0.4805], ["Ga", 0.3333, 0.1667, 0.4805], ["Ga", 0.5, 0.5, 0.4805], ["Ga", 0.6667, 0.8333, 0.4805], ["Ga", 0.5, 0.0, 0.4805], ["Ga", 0.6667, 0.3333, 0.4805], ["Ga", 0.8333, 0.6667, 0.4805], ["Ga", 0.8333, 0.1667, 0.4805], ["N", 0.1667, 0.6667, 0.4671], ["N", 0.3333, 1.0, 0.4671], ["N", 0.1667, 0.1667, 0.4671], ["N", 0.3333, 0.5, 0.4671], ["N", 0.5, 0.8333, 0.4671], ["N", 0.5, 0.3333, 0.4671], ["N", 0.6667, 0.6667, 0.4671], ["N", 0.8333, 1.0, 0.4671], ["N", 0.6667, 0.1667, 0.4671], ["N", 0.8333, 0.5, 0.4671], ["N", 0.0, 0.8333, 0.4671], ["N", 1.0, 0.3333, 0.4671], ["Ga", 0.1667, 0.6667, 0.4259], ["Ga", 0.3333, 1.0, 0.4259], ["Ga", 0.1667, 0.1667, 0.4259], ["Ga", 0.3333, 0.5, 0.4259], ["Ga", 0.5, 0.8333, 0.4259], ["Ga", 0.5, 0.3333, 0.4259], ["Ga", 0.6667, 0.6667, 0.4259], ["Ga", 0.8333, 1.0, 0.4259], ["Ga", 0.6667, 0.1667, 0.4259], ["Ga", 0.8333, 0.5, 0.4259], ["Ga", 0.0, 0.8333, 0.4259], ["Ga", 1.0, 0.3333, 0.4259], ["N", 0.0, 0.5, 0.4125], ["N", 0.1667, 0.8333, 0.4125], ["N", 0.0, 0.0, 0.4125], ["N", 0.1667, 0.3333, 0.4125], ["N", 0.3333, 0.6667, 0.4125], ["N", 0.3333, 0.1667, 0.4125], ["N", 0.5, 0.5, 0.4125], ["N", 0.6667, 0.8333, 0.4125], ["N", 0.5, 0.0, 0.4125], ["N", 0.6667, 0.3333, 0.4125], ["N", 0.8333, 0.6667, 0.4125], ["N", 0.8333, 0.1667, 0.4125], ["Ga", 0.0, 0.5, 0.3713], ["Ga", 0.1667, 0.8333, 0.3713], ["Ga", 0.0, 0.0, 0.3713], ["Ga", 0.1667, 0.3333, 0.3713], ["Ga", 0.3333, 0.6667, 0.3713], ["Ga", 0.3333, 0.1667, 0.3713], ["Ga", 0.5, 0.5, 0.3713], ["Ga", 0.6667, 0.8333, 0.3713], ["Ga", 0.5, 0.0, 0.3713], ["Ga", 0.6667, 0.3333, 0.3713], ["Ga", 0.8333, 0.6667, 0.3713], ["Ga", 0.8333, 0.1667, 0.3713], ["N", 0.1667, 0.6667, 0.3579], ["N", 0.3333, 1.0, 0.3579], ["N", 0.1667, 0.1667, 0.3579], ["N", 0.3333, 0.5, 0.3579], ["N", 0.5, 0.8333, 0.3579], ["N", 0.5, 0.3333, 0.3579], ["N", 0.6667, 0.6667, 0.3579], ["N", 0.8333, 1.0, 0.3579], ["N", 0.6667, 0.1667, 0.3579], ["N", 0.8333, 0.5, 0.3579], ["N", 0.0, 0.8333, 0.3579], ["N", 1.0, 0.3333, 0.3579], ["H", 0.3333, 1.0, 0.3365], ["H", 0.1667, 0.1667, 0.3365], ["H", 0.3333, 0.5, 0.3365], ["H", 0.5, 0.8333, 0.3365], ["H", 0.6667, 0.6667, 0.3365], ["H", 0.6667, 0.1667, 0.3365], ["H", 0.8333, 0.5, 0.3365], ["H", 0.0, 0.8333, 0.3365], ["H", 1.0, 0.3333, 0.3365], ["Ga", 0.0028, 0.5058, 0.9986], ["Ga", 0.1719, 0.8338, 0.0006], ["Ga", 0.0036, 0.0063, 0.9973], ["Ga", 0.1661, 0.3346, 0.9995], ["Ga", 0.3342, 0.6661, 0.0007], ["Ga", 0.3355, 0.1629, 0.9999], ["Ga", 0.4982, 0.4991, 0.9993], ["Ga", 0.6666, 0.832, 0.0021], ["Ga", 0.4994, 0.9962, 0.0003], ["Ga", 0.674, 0.3328, 0.9994], ["Ga", 0.832, 0.6653, 0.0008], ["Ga", 0.8322, 0.1659, 0.0028], ["N", 0.1678, 0.6661, 0.014], ["N", 0.3356, 0.9989, 0.0146], ["N", 0.1702, 0.169, 0.0125], ["N", 0.3326, 0.4984, 0.0139], ["N", 0.4996, 0.8319, 0.0146], ["N", 0.5041, 0.3334, 0.0116], ["N", 0.6649, 0.6635, 0.0137], ["N", 0.8367, 0.9989, 0.0136], ["N", 0.6635, 0.1641, 0.0142], ["N", 0.8365, 0.5009, 0.0139], ["N", 0.0022, 0.8369, 0.0112], ["N", 0.0006, 0.3371, 0.0128], ["Ga", 0.1666, 0.6662, 0.0546], ["Ga", 0.334, 0.9999, 0.0549], ["Ga", 0.1671, 0.1671, 0.0539], ["Ga", 0.3332, 0.4998, 0.0545], ["Ga", 0.4994, 0.8333, 0.055], ["Ga", 0.5009, 0.3335, 0.0537], ["Ga", 0.666, 0.6656, 0.0546], ["Ga", 0.8344, 0.9996, 0.0546], ["Ga", 0.6653, 0.1662, 0.0548], ["Ga", 0.8341, 0.4998, 0.0545], ["Ga", 0.0006, 0.8346, 0.0536], ["Ga", 0.001, 0.3352, 0.0542], ["N", 0.0, 0.5, 0.068], ["N", 0.1667, 0.8333, 0.068], ["N", 0.0, 0.0, 0.068], ["N", 0.1667, 0.3333, 0.068], ["N", 0.3333, 0.6667, 0.068], ["N", 0.3333, 0.1667, 0.068], ["N", 0.5, 0.5, 0.068], ["N", 0.6667, 0.8333, 0.068], ["N", 0.5, 0.0, 0.068], ["N", 0.6667, 0.3333, 0.068], ["N", 0.8333, 0.6667, 0.068], ["N", 0.8333, 0.1667, 0.068], ["Ga", 0.0, 0.5, 0.1092], ["Ga", 0.1667, 0.8333, 0.1092], ["Ga", 0.0, 0.0, 0.1092], ["Ga", 0.1667, 0.3333, 0.1092], ["Ga", 0.3333, 0.6667, 0.1092], ["Ga", 0.3333, 0.1667, 0.1092], ["Ga", 0.5, 0.5, 0.1092], ["Ga", 0.6667, 0.8333, 0.1092], ["Ga", 0.5, 0.0, 0.1092], ["Ga", 0.6667, 0.3333, 0.1092], ["Ga", 0.8333, 0.6667, 0.1092], ["Ga", 0.8333, 0.1667, 0.1092], ["N", 0.1667, 0.6667, 0.1226], ["N", 0.3333, 1.0, 0.1226], ["N", 0.1667, 0.1667, 0.1226], ["N", 0.3333, 0.5, 0.1226], ["N", 0.5, 0.8333, 0.1226], ["N", 0.5, 0.3333, 0.1226], ["N", 0.6667, 0.6667, 0.1226], ["N", 0.8333, 1.0, 0.1226], ["N", 0.6667, 0.1667, 0.1226], ["N", 0.8333, 0.5, 0.1226], ["N", 0.0, 0.8333, 0.1226], ["N", 1.0, 0.3333, 0.1226], ["Ga", 0.1667, 0.6667, 0.1638], ["Ga", 0.3333, 1.0, 0.1638], ["Ga", 0.1667, 0.1667, 0.1638], ["Ga", 0.3333, 0.5, 0.1638], ["Ga", 0.5, 0.8333, 0.1638], ["Ga", 0.5, 0.3333, 0.1638], ["Ga", 0.6667, 0.6667, 0.1638], ["Ga", 0.8333, 1.0, 0.1638], ["Ga", 0.6667, 0.1667, 0.1638], ["Ga", 0.8333, 0.5, 0.1638], ["Ga", 0.0, 0.8333, 0.1638], ["Ga", 1.0, 0.3333, 0.1638], ["N", 0.0, 0.5, 0.1772], ["N", 0.1667, 0.8333, 0.1772], ["N", 0.0, 0.0, 0.1772], ["N", 0.1667, 0.3333, 0.1772], ["N", 0.3333, 0.6667, 0.1772], ["N", 0.3333, 0.1667, 0.1772], ["N", 0.5, 0.5, 0.1772], ["N", 0.6667, 0.8333, 0.1772], ["N", 0.5, 0.0, 0.1772], ["N", 0.6667, 0.3333, 0.1772], ["N", 0.8333, 0.6667, 0.1772], ["N", 0.8333, 0.1667, 0.1772], ["Ga", 0.0, 0.5, 0.2183], ["Ga", 0.1667, 0.8333, 0.2183], ["Ga", 0.0, 0.0, 0.2183], ["Ga", 0.1667, 0.3333, 0.2183], ["Ga", 0.3333, 0.6667, 0.2183], ["Ga", 0.3333, 0.1667, 0.2183], ["Ga", 0.5, 0.5, 0.2183], ["Ga", 0.6667, 0.8333, 0.2183], ["Ga", 0.5, 0.0, 0.2183], ["Ga", 0.6667, 0.3333, 0.2183], ["Ga", 0.8333, 0.6667, 0.2183], ["Ga", 0.8333, 0.1667, 0.2183], ["N", 0.1667, 0.6667, 0.2318], ["N", 0.3333, 1.0, 0.2318], ["N", 0.1667, 0.1667, 0.2318], ["N", 0.3333, 0.5, 0.2318], ["N", 0.5, 0.8333, 0.2318], ["N", 0.5, 0.3333, 0.2318], ["N", 0.6667, 0.6667, 0.2318], ["N", 0.8333, 1.0, 0.2318], ["N", 0.6667, 0.1667, 0.2318], ["N", 0.8333, 0.5, 0.2318], ["N", 0.0, 0.8333, 0.2318], ["N", 1.0, 0.3333, 0.2318], ["H", 0.3333, 1.0, 0.2532], ["H", 0.1667, 0.1667, 0.2532], ["H", 0.3333, 0.5, 0.2532], ["H", 0.5, 0.8333, 0.2532], ["H", 0.6667, 0.6667, 0.2532], ["H", 0.6667, 0.1667, 0.2532], ["H", 0.8333, 0.5, 0.2532], ["H", 0.0, 0.8333, 0.2532], ["H", 1.0, 0.3333, 0.2532], ["O", 0.1605, 0.3454, 0.9603], ["O", 0.6544, 0.4693, 0.9169], ["Nb", 0.371, 0.4717, 0.8232], ["O", 0.9751, 0.0369, 0.7811], ["O", 0.7477, 0.9677, 0.8351], ["O", 0.4942, 0.9739, 0.9612], ["O", 0.3329, 0.1192, 0.9624], ["O", 0.4945, 0.8135, 0.8632], ["Nb", 0.8195, 0.5108, 0.9375], ["O", 0.6324, 0.3695, 0.7061], ["O", 0.2085, 0.0152, 0.6834], ["O", 0.179, 0.8845, 0.9142], ["O", 0.9773, 0.7284, 0.7819], ["Nb", 0.1793, 0.0023, 0.6461], ["O", 0.7155, 0.3269, 0.8079], ["O", 0.6588, 0.5945, 0.6832], ["O", 0.8281, 0.3044, 0.6749], ["O", 0.2343, 0.1987, 0.7344], ["O", 0.9169, 0.3095, 0.8458], ["O", 0.3595, 0.1532, 0.9075], ["O", 0.0129, 0.5514, 0.9597], ["O", 0.9451, 0.4917, 0.7474], ["O", 0.8074, 0.6303, 0.9628], ["Nb", 0.7182, 0.1774, 0.6495], ["Nb", 0.0521, 0.9247, 0.7871], ["O", 0.8408, 0.1625, 0.626], ["O", 0.4308, 0.5173, 0.7236], ["O", 0.9645, 0.6679, 0.7012], ["O", 0.2106, 0.8335, 0.9628], ["O", 0.4905, 0.4101, 0.8226], ["Nb", 0.5596, 0.2974, 0.8969], ["O", 0.4657, 0.6635, 0.915], ["O", 0.3408, 0.8275, 0.6774], ["Nb", 0.5317, 0.8384, 0.9372], ["O", 0.9789, 0.3154, 0.788], ["O", 0.3292, 0.6826, 0.627], ["O", 0.6253, 0.9215, 0.7824], ["O", 0.1691, 0.8448, 0.6286], ["O", 0.7824, 0.6555, 0.6306], ["La", 0.8278, 0.516, 0.6698], ["O", 0.6342, 0.0141, 0.6739], ["O", 0.45, 0.3557, 0.8774], ["O", 0.6408, 0.8172, 0.6286], ["O", 0.3315, 0.6565, 0.9618], ["Nb", 0.9682, 0.3411, 0.7517], ["O", 0.5108, 0.8891, 0.7267], ["Nb", 0.6228, 0.0217, 0.7517], ["O", 0.4938, 0.9886, 0.822], ["Nb", 0.333, 0.6793, 0.8796], ["O", 0.4739, 0.6658, 0.8148], ["O", 0.6357, 0.2743, 0.864], ["O", 0.894, 0.5753, 0.8494], ["O", 0.6768, 0.3082, 0.6299], ["O", 0.7707, 0.6209, 0.7408], ["O", 0.1596, 0.5141, 0.6804], ["La", 0.2872, 0.0092, 0.7305], ["O", 0.0185, 0.0511, 0.9589], ["O", 0.7249, 0.3381, 0.9616], ["O", 0.2833, 0.0749, 0.8535], ["O", 0.0273, 0.9266, 0.827], ["Nb", 0.5687, 0.8748, 0.8237], ["O", 0.6681, 0.9882, 0.9175], ["O", 0.5539, 0.1423, 0.9208], ["O", 0.8048, 0.3488, 0.9119], ["O", 0.4951, 0.7014, 0.6723], ["O", 0.159, 0.4145, 0.7389], ["Nb", 0.3482, 0.0102, 0.9343], ["O", 0.1681, 0.369, 0.6275], ["Nb", 0.993, 0.6987, 0.7404], ["O", 0.0227, 0.0019, 0.63], ["O", 0.3146, 0.5318, 0.859], ["Nb", 0.1507, 0.6967, 0.9319], ["La", 0.318, 0.6623, 0.7157], ["O", 0.4537, 0.4857, 0.9611], ["Nb", 0.2597, 0.1987, 0.8733], ["O", 0.9734, 0.6393, 0.9136], ["La", 0.9688, 0.1474, 0.822], ["Nb", 0.8072, 0.3854, 0.8412], ["Nb", 0.6067, 0.4937, 0.7255], ["Nb", 0.4858, 0.8572, 0.6562], ["O", 0.9299, 0.2016, 0.917], ["O", 0.1967, 0.5655, 0.9152], ["O", 0.2743, 0.3905, 0.7889], ["Nb", 0.1688, 0.5213, 0.6432], ["O", 0.2076, 0.2767, 0.8435], ["O", 0.2486, 0.031, 0.7829], ["O", 0.491, 0.3789, 0.7569], ["O", 0.2518, 0.3415, 0.9131], ["O", 0.0898, 0.0892, 0.8963], ["La", 0.0489, 0.8014, 0.8637], ["Nb", 0.3098, 0.3663, 0.7497], ["O", 0.2047, 0.7225, 0.8667], ["O", 0.8062, 0.1686, 0.7399], ["Nb", 0.0719, 0.1806, 0.9295], ["O", 0.8118, 0.1529, 0.9652], ["O", 0.5206, 0.0017, 0.6269], ["Nb", 0.7473, 0.1825, 0.9321], ["O", 0.0527, 0.894, 0.7411], ["O", 0.5149, 0.0995, 0.7605], ["O", 0.3618, 0.8315, 0.9187], ["O", 0.0082, 0.5174, 0.6284], ["La", 0.4691, 0.177, 0.8073], ["O", 0.4888, 0.5042, 0.6282], ["Nb", 0.3284, 0.499, 0.9377], ["O", 0.6374, 0.8168, 0.9642], ["O", 0.1903, 0.7563, 0.7375], ["O", 0.3276, 0.1524, 0.628], ["Nb", 0.6175, 0.6507, 0.6493]]}, "definitions": "The barrier for holes is the channel's valence edge less the insulator's, and that for electrons is the insulator's conduction edge less the channel's. By our own rule, the glass's valence edge passes over one filled level for every 20 anions, which in oxides usually puts it 0.2 to 0.7 eV under the highest, and with nitrogen can put it further. Its conduction edge passes over up to as many empty levels that are spread over fewer than ten atoms.", "run_times": ["r²SCAN and HSE06 on the channel's crystal (4 atoms): 11 s on 16 vCPUs (Intel Xeon).", "melt, quench and vibrations of the glass with PET-MAD, 6 runs (99 atoms): 1,762 to 2,413 s each on 4 vCPUs (AMD EPYC).", "r²SCAN relaxation of the glass in the DFT code, 6 runs (99 atoms): 190 to 1,430 s each on 16 vCPUs (Intel Xeon).", "levels of the glass in the DFT code, once with HSE06 and twice with dielectric-dependent PBE0, 6 runs (99 atoms): 485 to 938 s each on 16 vCPUs (Intel Xeon).", "melt and quench of the insulator on the channel with PET-MAD, 10 runs (276 atoms): 1,165 to 1,788 s each on 16 vCPUs (AMD EPYC).", "r²SCAN relaxation of the stack in the DFT code, 10 runs (366 atoms): 422 to 1,496 s each on 16 vCPUs (Intel Xeon)."]}